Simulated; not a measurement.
{"formula": "AlVO3", "space_group": "P2_1/m", "property": "effective masses", "method": {"name": "r²SCAN+U without spin–orbit coupling or phonons, as the bare bands' conductivity masses, averaged over each edge's carriers at 300 K", "program": "The DFT code and BoltzTraP2 26.3.1"}, "notes": ["A carrier's mass is the harmonic mean over directions.", "The distance to the next band is the least at one k-point, among the states within 0.1 eV of the edge.", "The masses are averaged over magnetic domains.", "The moments are held in their order, which a real crystal may have lost at 300 K. Another order, even of nearly the same energy, can halve or double a heavy mass.", "Values are capped at 50 mₑ. A heavier mass is only rough, and the interpolation's noise can make it far too light.", "These masses can depend strongly on the U, and with the same U two codes differed by a quarter in one of our tests. Real carriers in such a crystal may hop as small polarons, which are left out.", "The remaining notes are on the crystal's structure and ground state.", "In our tests on oxides, the gap in r²SCAN with a U missed measured ones by 0.5 eV on average, and was about as often too wide as too narrow.", "r²SCAN+U can choose the wrong magnetic order, or give one to a crystal that really has none."], "caution": "Some of these results are doubtful; see the notes after them.", "structure": {"cell": {"a": 5.028, "b": 3.107, "c": 7.105, "beta": 103.34}, "sites": [["Al", "2e", 0.1394, 0.25, 0.153], ["V", "2e", 0.2806, 0.25, 0.5867], ["O", "2e", 0.4559, 0.25, 0.3548], ["O", "2e", 0.8037, 0.25, 0.9485], ["O", "2e", 0.9592, 0.25, 0.3497]], "relaxed_in": "r²SCAN+U (U = 1 eV on V)", "starting_structure": "a calculated one from the Alexandria database"}, "values": {"electron_mass_mₑ": 6.3, "electron_masses_by_direction_mₑ": {"along a": 2.5, "normal to the ab plane": 21, "along b": 33}, "electron_density_of_states_mass_mₑ": 10, "effective_density_of_conduction_states_at_300_K_per_cm3": 7.9e+20, "distance_to_the_next_conduction_band_of_its_spin_eV": 0.16, "hole_mass_mₑ": 7.2, "hole_masses_by_direction_mₑ": {"along b": 4.3, "along a": 5.6, "normal to the ab plane": "over 50"}, "hole_density_of_states_mass_mₑ": 12, "effective_density_of_valence_states_at_300_K_per_cm3": 9.9e+20, "distance_to_the_next_valence_band_of_its_spin_eV": 0.17}, "ground_state": {"method": "r²SCAN+U", "program": "dft", "energy_above_hull_meV_per_atom": 94, "magnetic_order": "antiferromagnetic"}, "notes_on_the_results": {"notes": ["Holes: 4.34 mₑ along b, 5.62 along a and 170 normal to the ab plane, with a harmonic mean of 7.24. Their density-of-states mass, with all bands and valleys, is 11.6 mₑ. At the edge's own wavevector, the next band of its spin lies 0.49 eV lower. Among the states within 0.1 eV of the edge, that vertical distance falls to about 0.17 eV.", "The gap of these bands, 2.08 eV, is well under HSE06's, 3.51, but HSE06 can overstate the gaps of such compounds, so either may be the nearer.", "The magnetic cell is twice as large as the crystal's primitive cell. That folds the bands, so the next band can be the same one, brought from another wavevector.", "The remaining notes are on the crystal's structure and ground state.", "Another structure of this formula, one from the Materials Project in space group R-3, lies 71 meV per atom below the crystal."], "on_the_method": {"known_error": "We have no test on magnets or on bands as narrow as its electrons' and holes', whose masses depend strongly on the functional and the U, and whose real carriers often hop as small polarons."}}, "run_times": {"this_property": ["r²SCAN+U single point with band energies, 6 runs (20 atoms, 192 k-points, spin-polarised): from 19 s (bands at 2 k-points) to 46 s (bands at 309 k-points) on 16 vCPUs (AMD EPYC), summing to 3.2 min.", "BoltzTraP2, band interpolation and Boltzmann transport (20 atoms, 12 bands, 656 irreducible k-points): 15 s on 4 vCPUs (Intel Xeon).", "Together these used 53 vCPU-minutes."]}}